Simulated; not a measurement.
{"fragment": "AlCl2", "formula": "AlCl2", "face": "Mo(111)", "about": "Part of a network of reactions for the thermal atomic layer deposition of Mo on itself. The slab was cut from the crystal at rev-vdW-DF2's lattice (a = 3.149 Å), and is 9.7 Å thick, with its lowest 50% of atoms held. In rev-vdW-DF2 its surface energy is 8% above that of the lowest face that was tried, (110). In rev-vdW-DF2's tests of this slab with Cl, CO and an adatom, a finer k-mesh than the energies' moved an energy of adsorption by up to 0.03 eV (1.5%), a wider cell (where the site was the same) by 0.010 eV (0.6%), and more held layers by 0.06 eV (3.7%), where the percentages are of those energies' mean size.", "method": "Plane-wave PAW DFT. rev-vdW-DF2 made the structures and vibrations, from starts that learned potentials proposed, and r²SCAN+rVV10, optB88-vdW and RPBE are single points on those structures. optB88-vdW is close kin to rev-vdW-DF2, so their agreement shows little, and RPBE has no dispersion, so it binds large fragments too weakly. A star marks what is adsorbed. Each fragment is alone in its cell on a clean face, where a film that grows is crowded and rough. Energies are electronic, with no zero-point energy unless they say so. The slab is Mo84, with its lowest 42 atoms held, in a cell of 1.20 nm² by 25 Å, with a dipole correction. Its k-mesh is 2×2 shifted for structures and 3×3 shifted for energies, which are extrapolated from a Gaussian smearing of 0.2 eV. Each energy had a search for lower electronic states. rev-vdW-DF2's also tested for a magnet, and the other methods have spin only where it found one. Free molecules and solids were relaxed in rev-vdW-DF2 too, in cells and meshes of their own, and each method has one cutoff for them and the slab. Atoms count as bonded within 1.22 times the sum of their covalent radii plus 0.1 Å, and hollows of different stacking aren't told apart. Wavenumbers are with the slab held still, so by the reduced mass the stretch of a bond to one of its atoms is too low, by up to about half where that atom is much the lighter.", "search": "The learned potential PET-MAD relaxed 112 starts, which were made by docking it at random sites. It then tried 64 changes to the lowest. Another learned potential relaxed 144 more starts. DFT relaxed 3 of the proposed structures.", "known_errors": ["Against 9 binding energies of H, O and small molecules on Ru, Rh and Ir, derived from measurements, the mean absolute error was 0.33 eV (29% of the mean size) in rev-vdW-DF2, 0.49 (43%) in r²SCAN+rVV10, 0.33 (29%) in optB88-vdW and 0.29 (25%) in RPBE. In rev-vdW-DF2, all of them were too strong. RPBE's error is mostly that of NH₃ and two alkanes, which it binds too weakly or not at all. In rev-vdW-DF2, 7 differences between them of over 0.2 eV (0.61 on average) were 25% off, and 100% had the right sign. So rev-vdW-DF2 missed our pass mark (0.2 eV and 25%, with differences under 50% off and 85% right in sign). Trends between faces are barely tested. No measured case had a halogen, a precursor or a large ligand, or was on Mo or a compound.", "In all 26 whole reactions that were checked against tabulated enthalpies (of metal halides, carbonyls and RuO₄), all four methods put the way from the gaseous precursor to the film too far uphill, by a mean 1.6 to 1.9 eV a molecule (47% to 57% of the mean size). Their spread doesn't show this error, and how it's shared among the steps is unknown.", "A random 75 early fragments were searched again, about three times as hard and from another seed. In rev-vdW-DF2 that found a state over 0.1 eV lower (3% of a mean formation energy) in 6 of them, by at most 0.8 eV. The larger ones among them had had about 50 to 65 starts on PET-MAD, where later ones have 112."], "first_starts_that_became_something_else_on_PET-MAD": {"AlCl* + Cl*": 31, "Al* + 2 Cl*": 13}, "formation_energy_eV": {"reaction": "Al(solid) + 2 HCl(g) → AlCl2* + H2(g)", "rev-vdW-DF2": -4.99, "r²SCAN+rVV10": -5.36, "optB88-vdW": -5.12, "RPBE": -4.2, "range": "1.16 eV, 24% of their mean size (0.37 eV without RPBE)", "signs": "agree"}, "in_rev-vdW-DF2": {"bonded": "Al to 7 Mo; Cl to 1 Mo (×2)", "bonds_to_the_slab_Å": {"Al1–Mo(s)": [2.66, 2.73, 2.87, 2.88, 3.07, 3.09, 3.2], "Cl2–Mo(s)": [2.48], "Cl3–Mo(s)": [2.48]}, "own_bonds_Å": {"Al1–Cl2": 2.37, "Al1–Cl3": 2.36}, "bader_charge_e": -0.32, "bader_charges_e": {"Al1": 1.14, "Cl2": -0.73, "Cl3": -0.73}, "work_function_eV": {"clean": 4.27, "with_it": 4.58}, "d_band_centre_of_the_bonded_atoms_when_clean_eV": -0.17, "largest_move_of_a_slab_atom_Å": 0.14, "wavenumbers_cm-1": "56 71 85 157 182 186 211 297 337", "poses_and_their_eV_above_it_on_the_structures_mesh": [["Al to 7 Mo; Cl to 1 Mo (×2)", 0.0], ["Al to 4 Mo; Cl to 1 Mo (×2)", 0.76]], "structure_Å": "Al1 0.00 0.00 1.11; Cl2 -1.29 -1.45 2.47; Cl3 1.91 -0.33 2.46; Mo(s) 0.05 -0.11 -1.55; Mo(s) 1.72 1.83 -0.69; Mo(s) -2.45 0.40 -0.69; Mo(s) 0.87 -2.49 -0.70; Mo(s) -0.81 2.37 0.00; Mo(s) 2.64 -0.60 0.11; Mo(s) -1.68 -2.10 0.11"}, "run_times": ["a search for a fragment's poses with the learned potential PET-MAD (87 atoms): 358 s on 16 vCPUs (AMD EPYC).", "relaxations with a learned potential, and not DFT (87 atoms): 9 s on one shared H100.", "rev-vdW-DF2 relaxation of a slab, 4 runs (84 to 87 atoms): 71 to 321 s each on 16 vCPUs (AMD EPYC, Intel Xeon).", "rev-vdW-DF2 single point on a slab, with a search for lower electronic states, 3 runs (84 to 87 atoms): 55 to 929 s each on 16 vCPUs (AMD EPYC, Intel Xeon).", "r²SCAN+rVV10 single point on a slab, with a search for lower electronic states, 2 runs (84 to 87 atoms): 183 to 332 s each on 16 vCPUs (AMD EPYC).", "optB88-vdW single point on a slab, with a search for lower electronic states, 2 runs (84 to 87 atoms): 79 to 81 s each on 16 vCPUs (AMD EPYC, Intel Xeon).", "RPBE single point on a slab, with a search for lower electronic states, 2 runs (84 to 87 atoms): 83 to 168 s each on 16 vCPUs (AMD EPYC, Intel Xeon).", "rev-vdW-DF2 force constants of an adsorbate by finite differences in the DFT code (87 atoms): 491 s on 16 vCPUs (AMD EPYC)."]}